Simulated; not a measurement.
{"formula": "SrMg6Ga4", "space_group": "P-6m2", "property": "optical response and colour of a metal", "method": {"name": "r²SCAN", "program": "dft", "known_error": "In our tests on 21 metals, its reflectance near 633 nm missed the measured one by 4 percentage points in the median, but by 19 to 28 in copper, TiN and AuAl₂, and in an earlier test by 38 in VN."}, "notes": ["The spectrum is that of independent particles, without local fields or spin–orbit coupling. The free electrons' damping isn't calculated, but taken as 0.1 eV. The transitions between bands are smeared by 0.1 eV, and their lifetimes, which would smooth peaks and dips, are left out.", "A reflectance is a flat surface's at normal incidence, and the colour is that of its mirror reflection in daylight. They and ε are means over polarisations. The film is free-standing and has that mean ε, and the sunlight is AM1.5G. The sphere is far smaller than the wavelength, and a value for a range is a mean over photon energy.", "The lowest plasmon is taken as the first energy at which ε₁ rises through zero with an ε₂ under 2, or under 5 if that zero is sharp. The strongest peak of energy loss can lie far higher. Over 8 eV ε₁ often grazes zero, so the plasmon can be many eV wide, and another zero could have counted. Its energy hasn't been tested against measurement."], "structure": {"cell": {"a": 7.884, "c": 4.44}, "sites": [["Sr", "1a", 0, 0, 0], ["Mg", "3j", 0.5326, 0.4674, 0], ["Mg", "3k", 0.2056, 0.7944, 0.5], ["Ga", "1c", "1/3", "2/3", 0], ["Ga", "3k", 0.7931, 0.2069, 0.5]], "relaxed_in": "r²SCAN", "starting_structure": "a calculated one from the Alexandria database"}, "values": {"unscreened_plasma_energy_of_free_electrons_eV": 3.98, "least_unscreened_plasma_energy_over_polarisations_eV": 3.7, "polarisation_of_plasmon_and_onset": "along c", "lowest_plasmon_eV": 12.21, "interband_onset_eV": null, "reflectance_percent": {"450 nm": 73, "550 nm": 69, "633 nm": 66, "650 nm": 66}, "permittivity_at_633_nm": {"ε1": -5.1, "ε2": 36}, "interband_ε2": {"0.5 eV": 89, "0.75 eV": 66, "1 eV": 49, "1.25 eV": 33, "1.5 eV": 26, "2 eV": 35, "3 eV": 12, "5 eV": 2.5}, "plasmonic_quality_−ε1/ε2_at_633_nm": 0.14, "colour_CIELAB": {"L*": 86, "a*": 0, "b*": -3, "C*": 3}, "sunlight_absorbed_by_an_opaque_piece_percent": 32, "daylight_through_a_10_nm_film_percent": 12, "width_of_hyperbolic_range_eV": 0.0, "absorption_of_a_small_sphere_in_water_um2_per_um3": {"400 to 700 nm": 9.2, "700 to 1350 nm": 4.3}, "mean_interband_ε2_from_800_to_2500_nm": 50}, "ground_state": {"method": "r²SCAN", "program": "dft", "energy_above_hull_meV_per_atom": 21, "magnetic_order": "none"}, "notes_on_the_results": {"notes": ["The free electrons' plasma energy is 3.98 eV (3.7 across c and 4.5 along c). The plasmon is given for light polarised along c, where the crystal conducts best. That polarisation's ε₁ first rises through zero at 1.46 eV, but with an ε₂ of 20 that is too damped to count as a plasmon. The lowest zero that is sharp, or has little loss, is the plasmon at 12.21 eV.", "Up to 8 eV, the mean ε₂ of the transitions between bands has a local peak of 36 at 1.9 eV. For light polarised along c, the ε₂ of the transitions between bands is already over 1 at 0.3 eV, the lowest energy that is looked at, so no onset is given. A clear window, in which it stays under 1 just above the plasmon, is looked for only where the plasmon lies under 5 eV.", "At 633 nm, by axis, ε is −12 + 30i across c and 7.9 + 46i along c. Depending on the polarisation, it reflects 68% across c and 64% along c, a contrast of 4 points.", "Between 0.5 and 5 eV, a small sphere of it in water absorbs with its most prominent peak at 1.52 eV, where its cross-section for each volume is 6.3 μm² per μm³ and ε is 2.3 + 18i for the polarisation that absorbs most. By 5 eV that cross-section has risen further, to 142. The sphere's plasmon needs ε₁ near −3.5 and a small ε₂.", "From 1.63 eV to 2.04 eV, ε₁ is negative for one polarisation and positive for another, and that is the widest of several such stretches. But to count as hyperbolic it has to be larger in size than ε₂ in both, and no such range is 0.05 eV wide. Within that stretch it comes nearest at 1.89 eV, where ε is −12 + 32i across c and 16 + 43i along c."]}, "run_times": {"this_property": ["r²SCAN single point with independent-particle optics (11 atoms, 360 k-points, 135 bands, k·p interpolation between the k-points): 88 s on 4 vCPUs (AMD EPYC)."]}}